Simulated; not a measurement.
{"property": "capture of carriers at a defect's level", "host": "Hf₀.₅Zr₀.₅O₂ in hafnia's polar orthorhombic form, with Hf and Zr in alternate (001) planes", "formula": "HfZrO4", "space_group": "Pc", "defect": "a vacancy of Zr next to an interstitial H", "symbol": "v_Zr–H_i", "level": "(-1/-2)", "method": "Every value is calculated by DFT, and not measured, in our plane-wave PAW DFT code. Each is under its method's name: the screened hybrid HSE06; DD-r²SCAN, which is r²SCAN with a share of 1/ε∞ = 0.205 of unscreened exact exchange; the middle-range hybrid HISS; or plain r²SCAN, whose gap is too narrow. The cell has 144 sites, on r²SCAN's lattice, with one mean-value k-point and smooth cutoffs centred on 510 eV (HSE06 and HISS) and 540 eV (DD-r²SCAN and r²SCAN). Each charge's start came from a search of many sites, shapes and spins in r²SCAN and HSE06, on an earlier build. HSE06 relaxed those starts. To find two states that a downhill path joins, one charge's structure is then given the other charge and relaxed. Each method relaxed both states at those spins, and followed each along the line through the minima, with closed shells kept unpolarised. Lower electronic states were searched for at both minima's structures, and not at the other points. The points take a looser SCF tolerance than the default, which moved a test's energy by under 0.2 meV. Where the carrier leaves its orbital on the defect, the difference of the two curves is extended as a straight line. Levels have Kumagai and Oba's correction (Phys. Rev. B 89, 195205), and count from that method's own band edges. The ions beyond the cell are added, as a second vibration that a point charge displaces, to the relaxation energies, Huang–Rhys factors, light, barriers and cross-sections. Cross-sections follow Alkauskas, Yan and Van de Walle (Phys. Rev. B 90, 075202), on each method's anharmonic curves. All take HSE06's electron–phonon coupling with the bands within 26 meV of the edge, uncorrected for the cell's charge, and a point charge's Sommerfeld factor at HSE06's harmonic mean mass. That analysis is by our own code. There is no spin–orbit coupling, dispersion term, vibrational entropy or narrowing of the gap by vibrations.", "lab_check": {"result": "This kind missed most of the marks that were set before it was compared with measurements. Only its levels passed. The figures are HSE06's, mostly for Si, Ge and GaN, and no gate oxide or silicon nitride was checked.", "levels": "Passed in HSE06 and DD-r²SCAN, and missed in the other two. 55 of 57 were found, and missed by 0.13 eV on average (10% of the gap), and by up to 0.67. DD-r²SCAN's missed by 0.13, HISS's by 0.18 and r²SCAN's by 0.28. Differences within a host missed by 0.14 eV, which is 90% of their mean size, though those over 0.2 eV had the right sign in 93% of pairs. The only three in oxides (Ga₂O₃ and ZnO) were all about 0.4 eV too shallow (34 to 71% of their depth). HSE06's gaps of GaN and AlN are 8% too narrow, and the other hybrids' 5 to 16% too wide. Oxides' gaps may be further off.", "relaxation_energies": "Missed. 20 were too large by 0.17 eV on average (53% of the measured mean), as an offset and not a factor, and the other hybrids' were larger still. In GaN about 0.07 eV of that comes from how the measured ones are defined. Changes within a host were good to 28%, and those over 0.1 eV had the right sign in 96% of pairs. Ten phonon energies were 37% too low, largely as they leave out the ions beyond the cell.", "light": "Missed. All 16 energies were too low, by 0.45 eV on average (17%; DD-r²SCAN's missed by 12% and HISS's by 11%) and by up to 1.3 in ZnO, though changes over 0.2 eV within a host all had the right sign. Ten widths in GaN were within 11% on average, but their order was unreliable.", "cross_sections": "Missed badly. 30 of 44 got a value. The 16 that release under three times their relaxation energy were off by a median factor of 10, and by up to 10⁵. The other 14 were off by a median factor of about 6,000, and by up to 10¹⁰ or more, nearly all too low, as were all 7 at attractive centres.", "barriers": "Missed. The cross-sections' own had a value for only 11, which missed by 0.02 eV on average, or as much as their size. Of the 16 classical barriers on the curves, 8 were under 0.1 eV, and the rest were 0.12 to 2.3 eV. So a high barrier or a small cross-section here doesn't show that the real capture is slow."}, "known_error": "A random sample, of 69 levels of 25 defects, was repeated in HSE06 in a cell about twice as large, at one k-point. In gaps over 2 eV the levels moved by 0.3% of the gap on average, the relaxation energies by 1.5% of their mean and the barriers by 5% of theirs. In narrower gaps those were 1.3%, 7% and 27%, the last mostly in a few cases. Cross-sections typically moved under twofold, but at worst by over 10⁵ (in Ge). By the later, fuller set of those repeats, about one in nine distances between the minima, and one in seven Huang–Rhys factors, moved by 10% or more. Searching 26 crossings in all coordinates changed their barriers by about 20% of their mean, and lowered 5 by over 0.1 eV. In a small cell, VASP's HSE06 repeated 172 sums of the two relaxation energies to 0.3% of their mean in the wider gaps, and to 0.5% in the narrower. In one more it ended in another electronic state, and was 55% higher. A barrier that rests on an extended curve is rough. Searching 61 defects again, with three times the random moves, found a lower state at 7 of their 183 stable charges (4%).", "definitions": "Q is the mass-weighted distance along the straight line from the higher charge's minimum (x = 0) to the lower's (x = 1). A charge's relaxation energy is its energy at the other's structure above its own minimum. Its phonon energy is from the cell's curvature along Q about that minimum, and its Huang–Rhys factor counts the phonons in its relaxation. A barrier on the curves is the least classical energy at which the two states meet, with the carrier at its band's edge. Tunnelling or a crossing off the line can make a real activation energy far lower, and a repulsive centre's field adds to it. Marcus's is (released − λ)²/4λ, for the mean relaxation energy λ, where the two are within twofold. A capture is inverted if it releases more than the final charge's relaxation energy. Light's energies are vertical ones, between the level and that band's edge. They're given where they lie in the gap and both charges keep the carrier on the defect, and don't show that it glows. A width is at half height, for a Gaussian. It takes one vibration along the line for all those in the cell, and so is narrower than they would give wherever soft and stiff ones both take part. A cross-section is for direct capture by many phonons alone, into one final structure, and is the coefficient over √(3kT/m), with the density-of-states mass. It leaves out capture through excited or hydrogen-like states, other vibrations, Auger capture and light, so a real one can be far larger. The carrier is taken to be in its band, though many oxides trap holes by themselves. A host's atom between the sites, with an empty site beside it, has sometimes just swung aside by about 1 Å, with its bonds whole. A small v is a vacancy.", "notes_with_values_in_HSE06_unless_they_name_another_method": ["In this host HSE06 traps a hole with no defect, about 0.35 eV from its band's edge. So a defect binds one only by as much as its level is deeper than that.", "Some of these results are doubtful; see the notes after them."], "band_gap_eV": {"HSE06": 5.62, "DD-r²SCAN": 6.33, "HISS": 6.49, "r²SCAN": 4.47}, "level_above_valence_band_eV": {"HSE06": 2.11, "DD-r²SCAN": 2.22, "HISS": 2.61, "r²SCAN": 1.13}, "distance_between_the_minima_u½Å": {"HSE06": 5.66, "DD-r²SCAN": 5.6, "HISS": 5.59, "r²SCAN": 5.56}, "longest_move_of_an_atom_Å": {"HSE06": 1.09, "DD-r²SCAN": 1.06, "HISS": 1.08, "r²SCAN": 1.05}, "part_of_each_relaxation_energy_from_ions_beyond_the_cell_eV": 0.29, "states": [{"charge": -1, "net_spin_μB": 0, "structure_in_HSE06": "One H lies between the sites, with 1 O at 0.97 Å. A 7-fold site of Zr is empty, 1.40 Å from the H. Of the host's other atoms, these have drawn together: O–O from 2.73 to 1.45 Å. Of the host's other atoms, these have drawn apart: Zr–O from 2.16 to 3.26 Å.", "relaxation_is_a_rough_one_from_an_extended_curve_in": "HSE06 and DD-r²SCAN", "relaxation_energy_eV": {"HSE06": 3.02, "DD-r²SCAN": 3.09, "HISS": 3.76, "r²SCAN": 1.79}, "phonon_energy_meV": {"HSE06": 87, "DD-r²SCAN": 87, "HISS": 95, "r²SCAN": 78}, "Huang_Rhys_factor": {"HSE06": 35.0, "DD-r²SCAN": 36.0, "HISS": 40.0, "r²SCAN": 23.0}}, {"charge": -2, "net_spin_μB": 1, "structure_in_HSE06": "One H lies between the sites, with 1 O at 0.97 Å. A 7-fold site of Zr is empty, 1.46 Å from the H.", "relaxation_is_a_rough_one_from_an_extended_curve_in": "HSE06, HISS and r²SCAN", "relaxation_energy_eV": {"HSE06": 4.24, "DD-r²SCAN": 4.2, "HISS": 4.87, "r²SCAN": 3.98}, "phonon_energy_meV": {"HSE06": 47, "DD-r²SCAN": 47, "HISS": 48, "r²SCAN": 45}, "Huang_Rhys_factor": {"HSE06": 88.0, "DD-r²SCAN": 87.0, "HISS": 98.0, "r²SCAN": 86.0}}], "electron_capture": {"reaction": "v_Zr–H_i(-1) + e⁻ → v_Zr–H_i(-2)", "centre": "repulsive", "energy_released_eV": {"HSE06": 3.51, "DD-r²SCAN": 4.11, "HISS": 3.88, "r²SCAN": 3.34}, "barrier_rests_on_an_extended_curve_in": "HSE06, DD-r²SCAN, HISS and r²SCAN", "barrier_on_the_curves_eV": {"HSE06": 0.07, "DD-r²SCAN": 0.02, "r²SCAN": 0.05}, "Marcus's_barrier_eV": {"HSE06": 0.0, "DD-r²SCAN": 0.01, "HISS": 0.01}, "no_cross_section": "No usable electron–phonon coupling was obtained."}, "hole_capture": {"reaction": "v_Zr–H_i(-2) + h⁺ → v_Zr–H_i(-1)", "centre": "attractive", "energy_released_eV": {"HSE06": 2.11, "DD-r²SCAN": 2.22, "HISS": 2.61, "r²SCAN": 1.13}, "barrier_rests_on_an_extended_curve_in": "r²SCAN", "Marcus's_barrier_eV": {"HSE06": 0.16, "DD-r²SCAN": 0.14, "HISS": 0.17}, "no_cross_section": "No usable electron–phonon coupling was obtained."}, "agreement_between_methods": {"the_level_lies": {"in the gap's lower half": "HSE06, DD-r²SCAN, HISS and r²SCAN"}, "the_lower_barrier_on_the_curves_is": {"the electron's": "HSE06, DD-r²SCAN, HISS and r²SCAN"}, "the_electron's_capture_is": {"not inverted": "HSE06, DD-r²SCAN, HISS and r²SCAN"}, "the_hole's_capture_is": {"not inverted": "HSE06, DD-r²SCAN, HISS and r²SCAN"}, "range_of_λ_among_the_hybrids_as_percent_of_its_mean": 18}, "atoms_in_HSE06": {"orbital_that_takes_the_carrier": "By Löwdin's projections at x = 0.5 and one k-point, which can make like atoms differ, it has 49% on O2 (mostly p) and 30% on O4 (mostly p), and 3% on the half of the atoms that is furthest from the defect.", "bonds_and_near_distances_that_change_most_Å_from_-1_to_-2": ["O4–O2 1.451 → 2.819", "Zr2–O2 3.265 → 2.133", "O6–O2 3.192 → 4.161", "O5–O2 3.850 → 4.553", "O2–O9 2.91 → 2.21", "O4–Hf4 2.780 → 3.159", "O1–O2 2.926 → 3.145", "Hf3–O4 2.223 → 2.005", "Zr1–O4 2.135 → 1.918", "O10–Zr1 2.179 → 2.307"], "shortest_distances_between_a_vacancy's_neighbours_Å": ["O–O 1.45 → 2.82 (2.73 in the perfect crystal)", "O–O 2.61 → 2.62 (2.54 in the perfect crystal)", "O–O 2.74 → 2.74 (2.56 in the perfect crystal)", "O–O 2.78 → 2.77 (2.56 in the perfect crystal)", "O–O 2.79 → 2.78 (2.53 in the perfect crystal)", "O–O 2.83 → 2.83 (2.66 in the perfect crystal)"], "columns": "atom | place at x = 0, in Å from the defect's middle | move to x = 1, in Å | moments at x = 0 and 1, in μB | Bader charges likewise", "nearest_atoms": ["H1 | 0.00 -0.24 0.66 | 0.06 0.07 0.08 | 0.00 0.00 | 0.65 0.64", "O1 | -0.51 -0.72 1.33 | 0.02 0.01 0.00 | 0.00 0.00 | -1.34 -1.35", "O2 | -0.08 -1.18 -1.52 | 0.91 -0.56 0.20 | 0.00 0.76 | -0.67 -0.83", "O3 | 1.48 1.27 0.67 | -0.01 -0.02 0.00 | 0.00 0.00 | -1.34 -1.35", "O4 | -1.52 -0.98 -1.59 | -0.33 0.10 0.06 | 0.00 0.01 | -0.80 -1.29", "O5 | -1.32 1.69 0.72 | 0.00 0.01 0.00 | 0.00 0.00 | -1.34 -1.34", "O6 | -1.23 1.75 -2.06 | -0.02 0.04 0.01 | 0.00 0.00 | -1.34 -1.35", "O7 | 2.03 -1.46 1.14 | 0.05 -0.02 0.06 | 0.00 0.00 | -1.38 -1.38", "O8 | 1.73 1.42 -2.06 | -0.02 -0.03 0.01 | 0.00 0.00 | -1.32 -1.33", "Hf1 | 0.36 -2.52 1.93 | 0.02 0.00 -0.01 | 0.00 0.00 | 2.78 2.78", "Hf2 | -2.31 0.32 1.89 | 0.00 0.00 -0.01 | 0.00 0.00 | 2.77 2.77", "Hf3 | -2.25 0.33 -3.23 | -0.01 -0.07 0.10 | 0.00 0.00 | 2.78 2.78", "Hf4 | 0.20 -2.41 -3.24 | 0.08 -0.04 -0.01 | 0.00 0.01 | 2.77 2.77", "Zr1 | -2.64 -2.52 -0.62 | 0.03 0.11 -0.04 | 0.00 0.00 | 2.73 2.70", "Zr2 | 2.76 -2.46 -0.55 | -0.04 0.04 -0.04 | 0.00 0.00 | 2.71 2.72", "O9 | 1.58 -3.54 -1.89 | 0.01 -0.20 -0.01 | 0.00 0.16 | -1.40 -1.31", "O10 | -3.89 -3.80 0.62 | -0.01 -0.01 0.01 | 0.00 0.00 | -1.39 -1.40"]}, "curves_in_HSE06": {"columns": "x | Q in u½Å | the cell's energy in eV above its own minimum, of v_Zr–H_i(-1) | of v_Zr–H_i(-2). Brackets mark a point that the curve leaves out, as one charge's electrons are changing their state there or before it, and a dash one that wasn't obtained.", "points": ["-0.25 | -1.40 | 2.659 | –", "-0.19 | -1.10 | 1.449 | –", "-0.14 | -0.78 | 0.635 | –", "-0.09 | -0.51 | 0.242 | (3.929)", "0.00 | 0.00 | 0.000 | (3.607)", "0.10 | 0.57 | 0.191 | 2.997", "0.20 | 1.13 | 0.618 | 2.186", "0.30 | 1.70 | 1.128 | 1.559", "0.40 | 2.26 | 1.630 | 1.136", "0.50 | 2.83 | 2.068 | 0.856", "0.60 | 3.40 | 2.393 | 0.657", "0.70 | 3.96 | 2.575 | 0.469", "0.80 | 4.53 | 2.654 | 0.246", "0.90 | 5.09 | 2.672 | 0.069", "1.00 | 5.66 | (2.672) | 0.000", "1.15 | 6.49 | (2.840) | 0.203", "1.24 | 7.04 | (3.218) | 0.649", "1.34 | 7.58 | (3.955) | 1.455", "1.43 | 8.07 | (5.115) | 2.663"]}, "host_crystal": {"primitive_cell_Å": ["0.0000 5.0511 0.0000", "-0.0077 0.0000 5.0781", "5.2654 0.0000 -0.0080"], "supercell_matrix": [[-2, 1, -1], [1, -2, -1], [-1, -2, 1]], "nearest_image_Å": 12.5, "means_over_directions_in_r²SCAN": {"optical_permittivity": 4.88, "static_permittivity": 23.6, "mean_longitudinal_optical_phonon_meV": 83}, "masses_of_one_band_and_valley_in_HSE06": {"electron": {"density_of_states": 1.8, "harmonic_mean": 1.8}, "hole": {"density_of_states": 2.5, "harmonic_mean": 1.7}}}, "notes_on_the_results": {"notes_with_values_in_HSE06_unless_they_name_another_method": ["At the other charge's structure v_Zr–H_i(-1) has a lower electronic state than the one whose values are given: by 1.39 eV in HISS (net spin 2 μB) and 0.53 eV in r²SCAN (net spin 2 μB).", "This v_Zr–H_i(-2) lies 0.12 eV above the lowest that was found at that charge, and so is metastable. The level between the two charges' lowest states is at 2.00 eV from the valence band's edge.", "v_Zr–H_i(-2) is never the lowest charge (a negative U), by at least 0.30 eV: -1 and -3 are equal at 1.70 eV from the valence band's edge.", "In HSE06, DD-r²SCAN and HISS an atom moves by over 0.6 Å, so one straight vibration describes the change only roughly.", "In DD-r²SCAN the carrier changes its orbital on the defect between the minima. The curves keep to one orbital, so barriers beyond that change are less sure.", "In r²SCAN the relaxation energy of v_Zr–H_i(-1) is from a calculated point that the curves leave out, where the carrier has partly spread. The extended curve passes above it, at 2.14 eV, since the spreading lowers that point and the extension can overshoot, so the hole's barrier is rough.", "In r²SCAN a curve has a hump between the minima, so the straight line is a poor path, and its barriers, phonon energies and cross-sections may be far off."]}, "run_times": ["HSE06 relaxation and search for lower electronic states in our DFT code, 4 runs (144 atoms): 28 to 77 s each on one H100.", "HSE06 in our DFT code: both charges' relaxations, the points of both curves, and the searches for lower electronic states (144 atoms): 361 s on one H100.", "HSE06 relaxation of the perfect supercell, and band edges in the primitive cell, in our DFT code (144 atoms): 24 s on one H200.", "HSE06 electron–phonon couplings with the band edges in our DFT code (144 atoms): 62 s on one H100.", "DD-r²SCAN in our DFT code: both charges' relaxations, the points of both curves, and the searches for lower electronic states (144 atoms): 429 s on one H100.", "DD-r²SCAN relaxation of the perfect supercell, and band edges in the primitive cell, in our DFT code (144 atoms): 24 s on one H200.", "HISS in our DFT code: both charges' relaxations, the points of both curves, and the searches for lower electronic states (144 atoms): 544 s on one H100.", "HISS relaxation of the perfect supercell, and band edges in the primitive cell, in our DFT code (144 atoms): 34 s on one H200.", "r²SCAN in our DFT code: both charges' relaxations, the points of both curves, and the searches for lower electronic states (144 atoms): 1,560 s on 32 vCPUs (AMD EPYC 9755).", "r²SCAN relaxation of the perfect supercell, and band edges in the primitive cell, in our DFT code (144 atoms): 17 s on 32 vCPUs (AMD EPYC)."]}